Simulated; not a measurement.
{"formula": "MnAl2I6Cl2", "space_group": "C2/m", "property": "refractive index and optical absorption", "method": {"name": "r²SCAN+U+rVV10 by independent particles, moved to HSE06's gap, without excitons, local fields, phonons or spin–orbit coupling", "program": "dft", "known_error": "We have no test on magnets, and in our tests on 54 other crystals with direct gaps over 1.2 eV, it missed the refractive index measured below the gap by 3% on average."}, "notes": ["In a magnet one shift for all transitions is crude, and those within an ion's own shell, which colour many such crystals, are missing. Local fields would lower the index and the absorption most for light polarised perpendicular to its chains. If p, d or f levels of I form a band edge, spin–orbit coupling mixes them, which can brighten a weak or forbidden transition, though not one that parity forbids.", "Spin–orbit coupling, which is left out, narrows the band gap by an estimated 0.08 eV, and may move the onsets by as much.", "The onsets share the error of HSE06's gap. We have no test on such magnets, and in our tests on 44 magnetic insulators of 3d metals HSE06 missed the measured gap by 0.7 eV on average.", "The remaining notes are on the crystal's structure and ground state.", "In our tests on five chlorides and bromides, the gap in r²SCAN with a U was up to 1.5 eV too narrow.", "r²SCAN+U+rVV10 can choose the wrong magnetic order, or give one to a crystal that really has none."], "caution": "The crystal's structure or ground state is in some doubt; see the notes after the results.", "structure": {"cell": {"a": 12.982, "b": 9.846, "c": 6.328, "beta": 96.54}, "sites": [["Mn", "2a", 0, 0, 0], ["Al", "4i", 0.1957, 0, 0.6266], ["I", "4i", 0.3863, 0, 0.7344], ["I", "8j", 0.1053, 0.2047, 0.7761], ["Cl", "4i", 0.1684, 0, 0.2807]], "relaxed_in": "r²SCAN+U+rVV10 (U = 1.7 eV on Mn)", "starting_structure": "a calculated one from the Open Quantum Materials Database"}, "values": {"refractive_index_at_long_wavelengths": 1.94, "electronic_permittivity": 3.78, "refractive_index_at_589_nm": 2.0, "refractive_index_at_589_nm_by_polarisation": {"at 22° from c": 1.93, "along b": 2.02, "at 15° from a": 2.05}, "birefringence_at_long_wavelengths": 0.106, "birefringence_at_589_nm": 0.12, "abbe_number": 24, "onset_of_direct_absorption_at_1_per_μm_eV": 4.23, "onset_above_band_gap_eV": 0.33, "onset_of_direct_absorption_at_10_per_μm_eV": 4.74, "direct_absorption_at_589_nm_per_μm": 0, "efficiency_of_an_ideal_solar_cell_0.5_μm_thick_by_direct_absorption_percent": 0.0}, "ground_state": {"method": "r²SCAN+U+rVV10", "program": "dft", "energy_above_hull_meV_per_atom": 18, "magnetic_order": "antiferromagnetic", "kind_of_order_is_decided_in_this_method": false}, "notes_on_the_results": {"notes": ["Every transition is moved up by 0.60 eV, which makes the least direct gap 3.96 eV, as in HSE06. The band gap in HSE06 is 3.90 eV, and without phonons nothing is absorbed between the two.", "The transition across r²SCAN+U+rVV10's least direct gap is forbidden or nearly so: its Kane energy 2|p|²/m is under 0.01 eV. The first transition at that point whose mean Kane energy is 1 eV or more lies 0.47 eV higher.", "The polarisations' onsets lie close together: their spread, from where one reaches 1 per μm to where all do, is 0.03 eV.", "Up to 11 eV, the mean ε₂, smoothed by 0.1 eV, has peaks of 6.1 at 7.0 eV and 6.3 at 8.3 eV.", "The remaining notes are on the crystal's structure and ground state.", "The magnetic order is undecided, since the lowest states are too close to rank with confidence.", "The gap depends on the order: in r²SCAN+U+rVV10 and on the same k-points, another state, with a net moment of 5.0 μB per formula unit, has a gap that is 0.07 eV narrower."]}, "run_times": {"this_property": ["HSE06 single point (22 atoms, 2×2×2 k-mesh, spin-polarised): 32 s on 32 vCPUs (Intel Xeon).", "r²SCAN+U+rVV10 single point with independent-particle optics (22 atoms, 48 k-points, 283 bands, k·p interpolation between the k-points, spin-polarised): 1.9 min on 16 vCPUs (AMD EPYC).", "r²SCAN+U+rVV10 single point with independent-particle optics (22 atoms, 48 k-points, 1 k-point for the optics, 64 empty bands, spin-polarised): 2.1 min on 16 vCPUs (Intel Xeon).", "Together these used 81 vCPU-minutes."]}}